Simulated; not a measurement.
{"formula": "AgMgCr2O8", "space_group": "C2/m", "property": "magnetic ordering temperature, exchange couplings and magnons", "method": {"name": "r²SCAN fit to collinear orders' energies, with a classical Monte Carlo", "program": "The DFT code and UppASD 6.0.2", "known_error": "Our tests had too few crystals with such spins to give its error."}, "notes": ["The couplings are from the energies of collinear orders, with the relaxed crystal held. 16 runs were made, in cells of up to 48 atoms. The k-meshes have 36 to 72 points.", "The magnons are from linear spin-wave theory without anisotropy.", "The Curie–Weiss temperature is much rougher than an ordering temperature, and can have the wrong sign where couplings compete.", "A coupling's neighbours are the number of such pairs that an atom of its first site has, on average.", "With the same couplings, quantum spins S would have mean-field and Curie–Weiss temperatures (S + 1)/S times as large as these classical ones.", "The remaining notes are on the crystal's structure and ground state.", "r²SCAN can choose the wrong magnetic order, or give one to a crystal that really has none."], "caution": "The crystal's structure or ground state is in some doubt; see the notes after the results.", "structure": {"cell": {"a": 8.795, "b": 5.545, "c": 6.385, "beta": 92.53}, "sites": [["Ag", "2a", 0, 0, 0], ["Mg", "2c", 0, 0, 0.5], ["Cr", "4i", 0.3612, 0, 0.7549], ["O", "4i", 0.2327, 0, 0.5672], ["O", "4i", 0.2823, 0, 0.9737], ["O", "8j", 0.03, 0.2486, 0.2605]], "relaxed_in": "r²SCAN", "starting_structure": "a calculated one from the Alexandria database"}, "values": {"neel_temperature_K": 35, "mean_field_temperature_K": 54, "curie_weiss_temperature_K": -25, "model_keeps_the_order": true, "magnon_bandwidth_meV": 36, "fastest_magnon_speed_km_per_s": 18, "slowest_magnon_speed_km_per_s": 5.5, "mean_spins_with_what_they_induce_μB": {"Ag": 1.0}, "chief_couplings": [{"pair": "Ag–Ag", "distance_Å": 5.2, "neighbours": 4, "spins": "opposed", "J_meV": -0.42}, {"pair": "Ag–Ag", "distance_Å": 5.54, "neighbours": 2, "spins": "parallel", "J_meV": 1.9}, {"pair": "Ag–Ag", "distance_Å": 6.39, "neighbours": 2, "spins": "opposed", "J_meV": -4.31}]}, "ground_state": {"method": "r²SCAN", "program": "dft", "energy_above_hull_meV_per_atom": 24, "magnetic_order": "antiferromagnetic"}, "notes_on_the_results": {"notes": ["They are fitted to E = −Σ J e·e over pairs of unit vectors, so a positive J favours parallel spins. There are 7 couplings, out to 8.8 Å, which take in those of longer bonds. Of the couplings, 4 are too small to tell from none, and taken as none. The fit misses the energies by 0.11 meV per spin, where those energies span 13 meV per spin. Divalent silver is like divalent copper, for which KCuF₃ came out over four times too warm, and it has hardly been tested here.", "All of one atom's couplings add up to: Ag +14.1 meV. In such a sum each counts as positive where it favours this order. In the model, parallel spins lie 10 meV per spin above this order, with the structure held.", "In the model this order is stable against every small turn, so no spiral, canting or other order lies lower.", "The remaining notes are on the crystal's structure and ground state.", "The crystal's relaxation began in space group P-3m1 with 12 atoms in the primitive cell, and didn't keep that symmetry.", "Without a U, the gap in r²SCAN of a compound with moments on an open d shell can be several times too narrow."]}, "run_times": {"this_property": ["r²SCAN single point, 16 runs (spin-polarised): from 13 s (24 atoms, 72 k-points) to 39 s (48 atoms, 40 k-points) on 16 vCPUs, summing to 6.6 min.", "UppASD, classical Heisenberg Monte Carlo temperature scan with the model's ground state and spin waves (2 spins and 8 couplings per cell, supercells of some thousands of spins): 26 s on 16 vCPUs (AMD EPYC).", "Together these used 1.9 vCPU-hours."]}}